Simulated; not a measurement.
{"material": "TiPt₈ on GaN(000-1)", "family": "contacts to nitride semiconductors", "design": {"semiconductor": "GaN", "face": "(000-1)", "contact": "TiPt8"}, "name": "TiPt₈ on GaN(000-1)", "semiconductor": "GaN", "semiconductor_face": "(000-1)", "contact": "TiPt8", "contact_structure": "relaxed from COD 1522696", "contact_space_group": "I4/mmm", "spin": "none, so any magnetic order is left out", "terminating_element": null, "segregated_element": null, "method": "Periodic cells of alternating semiconductor and contact, each with two interfaces and its own orientation of the contact, which takes the strain. The learned potential PET-MAD chose each cell's endings and arrangement. Our DFT code then relaxed all but the semiconductor's middle in r²SCAN (PAW, 480 eV). A barrier joins r²SCAN's Fermi level to the bulk's HSE06 band edges through the electrostatic potential in that middle, with spin–orbit coupling in the valence edge. It is the named face's, and the interface energy is the mean of that face's and the opposite one's. The interface energy is against the bulk semiconductor and the strained contact, whose strain energy is the learned potential's, at the chemical potentials given, which are in the middle of any range that is left free, and against the pure element for any added atoms. That with no reservoir has each cell at the potentials that favour it least, of those that the two crystals allow. A relaxation has settled once its forces are under 0.12 eV/Å and the next step promises under 0.03 eV, or once they are under 0.35 eV/Å and two steps have gained under 0.03 eV.", "check_against_measurements": {"summary": "This method failed its comparison with measurements on such contacts. Against published electron barriers of 13 contacts on GaN and AlN, it was 1.16 eV off (root mean square), though studies of n-type and p-type layers differ by more than that among themselves. Within one study, the difference between two contacts was 1.00 eV off, which is worse than the 0.42 eV of predicting none. AlGaN₂, BN, most compounds and interface energies are unchecked. That comparison came before the search was made to favour stoichiometric faces, and a rerun of most of its cases was still worse than predicting none. The calculated gaps of GaN and AlN are 3.15 and 5.61 eV, against a measured 3.43 (Liu et al., MRS Proceedings) and 6.02 (Physical Review B 82, 075208, 2010). So these values are this method's, and aren't known to be a real contact's.", "properties": {}}, "notes": ["with one cell, the barrier is that of the arrangement found, and another search could give a different one", "on this polar face the barrier is rough, as the potential's slope in the semiconductor's middle is followed in a straight line to the face", "every interface is clean and at 0 K; the search lets the outer 3 to 4 Å of each crystal mix, which for a reactive metal can take up most or all of the contact, as that may be only 11 Å thick", "the search is short and can miss the lowest arrangement, and the barriers have no image lowering or band bending", "the k-mesh is shifted to leave out the zone's centre, so states at a band's very edge aren't sampled; a negative barrier means that the Fermi level lies in the band, and its size is rough", "VASP supplied the band edges' small steps from the k-mesh to the true extrema, and the spin–orbit shift", "in choosing the cells, any more or less N than a stoichiometric face has was priced at whichever end of the semiconductor's range of chemical potentials favours it least", "the search could add or remove outer atoms, so the element that meets the contact needn't be the one that usually ends this face"], "electron_barrier_eV": 0.46, "hole_barrier_eV": 2.69, "hse06_band_gap_eV": 3.15, "interface_energy_J_per_m2": 0.68, "interface_energy_with_no_reservoir_J_per_m2": 1.38, "values_are": "means over the cells", "cells_without_a_result": 0, "barrier_standard_error_eV": 0.27, "barrier_standard_error_is": "from the 0.27 eV by which such a contact's cells usually scatter", "chemical_potentials_against_the_elements_eV": {"Ga": -0.65, "N": -0.65, "Ti": -2.2, "Pt": -0.28}, "cells": [{"contact_face": "(110)", "contact_strains_percent": [4.0, -2.2], "area_angstrom2": 70.4, "formula": "Ga78N72Pt72Ti10", "electron_barrier_eV": 0.46, "hole_barrier_eV": 2.69, "interface_energy_J_per_m2": 0.68, "rough_electron_barrier_at_the_opposite_face_eV": 1.9, "k_mesh": [4, 2, 1], "largest_force_eV_per_angstrom": 0.068, "relaxation_settled": true, "thickest_mixed_layer_angstrom": 0.3, "contact_atoms": 82, "contact_atoms_over_3.6_angstrom_from_the_semiconductors": 63, "structure_from_the_learned_potential": {"lattice_angstrom": [[-3.188, 5.523, 0.0], [-7.971, -8.284, 0.0], [1.672, 0.56, 43.012]], "species": ["Pt", "Pt", "Pt", "Pt", "Pt", "Pt", "Ti", "Ti", "Ti", "Pt", "Pt", "Pt", "Pt", "Pt", "Pt", "Pt", "Pt", "Pt", "Ga", "Ga", "Ga", "Ga", "Ga", "Ga", "Ga", "Ga", "N", "N", "N", "N", "N", "N", "N", "N", "Ga", "Ga", "Ga", "Ga", "Ga", "Ga", "Ga", "Ga", "N", "N", "N", "N", "N", "N", "N", "N", "Ga", "Ga", "Ga", "Ga", "Ga", "Ga", "Ga", "Ga", "N", "N", "N", "N", "N", "N", "N", "N", "Ga", "Ga", "Ga", "Ga", "Ga", "Ga", "Ga", "Ga", "N", "N", "N", "N", "N", "N", "N", "N", "Ga", "Ga", "Ga", "Ga", "Ga", "Ga", "Ga", "Ga", "N", "N", "N", "N", "N", "N", "N", "N", "Ga", "Ga", "Ga", "Ga", "Ga", "Ga", "Ga", "Ga", "N", "N", "N", "N", "N", "N", "N", "N", "Ga", "Ga", "Ga", "Ga", "Ga", "Ga", "Ga", "Ga", "N", "N", "N", "N", "N", "N", "N", "N", "Ga", "Ga", "Ga", "Ga", "Ga", "Ga", "Ga", "Ga", "N", "N", "N", "N", "N", "N", "N", "N", "Ga", "Ga", "Ga", "Ga", "Ga", "Ga", "Ga", "Ga", "N", "N", "N", "N", "N", "N", "N", "N", "Ti", "Ga", "Ga", "Ga", "Ga", "Ga", "Ga", "Pt", "Pt", "Pt", "Pt", "Pt", "Pt", "Pt", "Pt", "Pt", "Pt", "Pt", "Pt", "Pt", "Ti", "Pt", "Ti", "Pt", "Ti", "Pt", "Pt", "Pt", "Pt", "Pt", "Pt", "Pt", "Pt", "Pt", "Pt", "Pt", "Pt", "Pt", "Pt", "Pt", "Pt", "Pt", "Pt", "Ti", "Ti", "Ti", "Pt", "Pt", "Pt", "Pt", "Pt", "Pt", "Pt", "Pt", "Pt", "Pt", "Pt", "Pt", "Pt", "Pt", "Pt", "Pt", "Pt", "Pt", "Pt", "Pt", "Pt", "Pt", "Pt", "Pt"], "cartesian_positions_angstrom": [[-4.455, -2.42, -14.943], [-7.395, -2.331, -14.946], [-1.781, 0.355, -14.929], [-2.092, 3.18, -14.932], [-7.108, -5.199, -14.93], [-4.749, 0.479, -14.908], [-4.876, 3.146, -14.909], [-10.144, -2.391, -14.905], [-7.535, 0.392, -14.883], [-3.209, -0.925, -13.054], [-6.013, -0.96, -13.033], [-3.481, 4.576, -13.021], [-8.656, -3.751, -13.009], [-5.853, -3.722, -12.992], [-8.813, -0.98, -12.983], [-8.489, -6.491, -12.964], [-6.229, 1.832, -12.927], [-3.359, 1.817, -12.914], [-4.755, -2.805, -10.78], [-1.614, 2.779, -10.763], [-4.754, 2.724, -10.758], [-7.99, -2.741, -10.752], [-6.386, -5.494, -10.742], [-6.361, -0.009, -10.71], [-3.181, 0.003, -10.704], [-7.994, -8.23, -10.698], [-6.365, -1.875, -10.081], [-3.171, -1.867, -10.077], [-3.195, 3.703, -10.064], [-7.98, -4.596, -10.065], [-9.579, -1.824, -10.053], [-4.766, -4.63, -10.046], [-1.618, 0.943, -10.032], [-4.774, 0.898, -10.026], [-6.371, -1.856, -8.112], [-3.183, -1.854, -8.108], [-7.976, -4.601, -8.105], [-4.778, -4.613, -8.097], [-3.192, 3.685, -8.099], [-9.567, -1.836, -8.097], [-4.779, 0.91, -8.081], [-1.602, 0.928, -8.082], [-4.778, -2.77, -7.466], [-7.973, -2.761, -7.467], [-7.974, -8.281, -7.461], [-4.78, 2.755, -7.459], [-6.382, -5.519, -7.461], [-6.375, -0.017, -7.46], [-9.57, -5.516, -7.458], [-3.186, -0.015, -7.456], [-7.97, -2.76, -5.512], [-6.376, -0.006, -5.509], [-4.782, 2.76, -5.507], [-6.378, -5.521, -5.509], [-4.781, -2.764, -5.512], [-3.187, -0.005, -5.505], [-9.566, -5.519, -5.506], [0.001, 0.002, -5.508], [-9.564, -1.84, -4.871], [-4.782, -4.605, -4.871], [-3.189, -1.845, -4.868], [-7.972, -4.601, -4.87], [-6.376, -1.845, -4.87], [-4.783, 0.917, -4.871], [-3.19, 3.683, -4.869], [-1.595, 0.922, -4.87], [-9.565, -1.841, -2.917], [-4.783, -4.602, -2.917], [-3.188, -1.841, -2.917], [-7.971, -4.602, -2.917], [-6.377, -1.841, -2.917], [-4.783, 0.92, -2.917], [-3.188, 3.682, -2.917], [-1.594, 0.92, -2.917], [-7.971, -2.761, -2.277], [-6.377, 0.0, -2.277], [-4.783, 2.761, -2.277], [-6.377, -5.522, -2.277], [-4.783, -2.761, -2.277], [-3.188, 0.0, -2.277], [-9.565, -5.522, -2.277], [0.0, 0.0, -2.277], [-7.971, -2.761, -0.32], [-6.377, 0.0, -0.32], [-4.783, 2.761, -0.32], [-6.377, -5.522, -0.32], [-4.783, -2.761, -0.32], [-3.188, 0.0, -0.32], [-9.565, -5.522, -0.32], [0.0, 0.0, -0.32], [-9.565, -1.841, 0.32], [-4.783, -4.602, 0.32], [-3.188, -1.841, 0.32], [-7.971, -4.602, 0.32], [-6.377, -1.841, 0.32], [-4.783, 0.92, 0.32], [-3.188, 3.682, 0.32], [-1.594, 0.92, 0.32], [-9.565, -1.841, 2.277], [-4.783, -4.602, 2.277], [-3.188, -1.841, 2.277], [-7.971, -4.602, 2.277], [-6.377, -1.841, 2.277], [-4.783, 0.92, 2.277], [-3.188, 3.682, 2.277], [-1.594, 0.92, 2.277], [-7.971, -2.761, 2.917], [-6.377, 0.0, 2.917], [-4.783, 2.761, 2.917], [-6.377, -5.522, 2.917], [-4.783, -2.761, 2.917], [-3.188, 0.0, 2.917], [-9.565, -5.522, 2.917], [0.0, 0.0, 2.917], [-7.969, -2.751, 4.867], [-6.379, 0.0, 4.859], [-4.776, 2.759, 4.854], [-6.377, -5.519, 4.868], [-4.788, -2.764, 4.861], [-3.187, -0.002, 4.859], [-9.564, -5.512, 4.856], [0.004, 0.006, 4.859], [-9.566, -1.837, 5.528], [-4.78, -4.604, 5.527], [-3.188, -1.853, 5.493], [-7.973, -4.592, 5.516], [-6.375, -1.834, 5.534], [-4.786, 0.917, 5.503], [-3.189, 3.687, 5.51], [-1.593, 0.93, 5.495], [-3.182, -1.882, 7.419], [-1.591, 0.94, 7.423], [-4.795, 0.913, 7.437], [-7.978, -4.578, 7.454], [-3.191, 3.692, 7.448], [-4.773, -4.602, 7.47], [-9.571, -1.832, 7.473], [-6.369, -1.821, 7.483], [-3.185, -0.03, 8.008], [-6.386, -5.5, 8.104], [-4.771, 2.746, 8.099], [-9.569, -5.512, 8.11], [-0.022, 0.011, 8.11], [-4.778, -2.762, 8.13], [-7.965, -2.742, 8.138], [-6.369, 0.018, 8.178], [-3.18, -0.094, 9.888], [-6.404, -5.469, 10.023], [-4.736, 2.704, 10.036], [-0.113, 0.029, 10.046], [-1.619, 2.763, 10.052], [-4.763, -2.775, 10.068], [-7.948, -2.73, 10.076], [-6.308, 0.052, 10.152], [-9.61, -1.811, 10.6], [-3.137, -1.895, 10.681], [-3.2, 3.713, 10.704], [-1.726, 0.923, 10.73], [-8.01, -4.576, 10.727], [-6.329, -1.812, 10.75], [-4.623, 0.896, 10.763], [-4.81, -4.608, 10.757], [-3.146, 0.968, 12.312], [-9.742, -1.774, 12.439], [-2.936, -1.957, 12.627], [-5.99, -1.654, 12.655], [-3.25, 3.847, 12.653], [-8.211, -4.567, 12.672], [-5.124, -4.616, 12.682], [-1.728, 2.29, 14.119], [-4.353, -0.429, 14.124], [-1.577, -0.371, 14.135], [-4.557, 2.286, 14.154], [-6.82, -5.889, 14.287], [-6.946, -3.186, 14.308], [-9.768, -3.228, 14.285], [-4.178, -3.162, 14.373], [-7.156, -0.408, 14.408], [-3.109, 0.987, 16.214], [-8.1, -7.421, 16.218], [-2.73, -1.863, 16.284], [-8.399, -4.543, 16.288], [-3.196, 3.663, 16.276], [-5.709, -1.748, 16.338], [-5.852, 0.956, 16.336], [-5.444, -4.632, 16.36], [-8.483, -1.827, 16.355], [-7.167, -0.439, 18.223], [-9.852, -3.219, 18.171], [-4.499, 2.323, 18.182], [-6.825, -5.994, 18.24], [-1.473, -0.447, 18.22], [-4.118, -3.199, 18.256], [-7.03, -3.2, 18.268], [-1.714, 2.309, 18.209], [-4.336, -0.422, 18.249], [-5.471, -4.593, 20.249], [-8.138, -7.355, 20.245], [-2.802, -1.823, 20.252], [-8.352, -4.587, 20.248], [-3.016, 0.944, 20.245], [-5.679, -1.816, 20.255], [-8.513, -1.832, 20.295], [-3.184, 3.698, 20.297], [-5.831, 0.944, 20.302], [-9.83, -3.209, 22.192], [-4.511, 2.318, 22.193], [-7.172, -0.448, 22.186], [-7.046, -3.166, 22.189], [-1.731, 2.357, 22.195], [-4.382, -0.403, 22.193], [-6.77, -6.008, 22.191], [-1.45, -0.484, 22.199], [-4.107, -3.245, 22.191], [-8.5, -1.827, 24.087], [-3.184, 3.695, 24.093], [-5.841, 0.935, 24.086], [-8.126, -7.355, 24.141], [-2.811, -1.832, 24.143], [-5.47, -4.595, 24.133], [-8.341, -4.583, 24.14], [-3.026, 0.939, 24.141], [-5.684, -1.819, 24.138], [-6.793, -5.981, 26.134], [-1.476, -0.449, 26.145], [-4.144, -3.218, 26.131], [-1.709, 2.321, 26.143], [-4.356, -0.428, 26.146], [-7.018, -3.202, 26.135], [-9.827, -3.207, 26.195], [-4.52, 2.319, 26.191], [-7.168, -0.44, 26.186]]}, "structure_relaxed_in_r2scan": {"lattice_angstrom": [[-3.188, 5.523, 0.0], [-7.971, -8.284, 0.0], [1.677, 0.41, 42.963]], "species": ["Pt", "Pt", "Pt", "Pt", "Pt", "Pt", "Ti", "Ti", "Ti", "Pt", "Pt", "Pt", "Pt", "Pt", "Pt", "Pt", "Pt", "Pt", "Ga", "Ga", "Ga", "Ga", "Ga", "Ga", "Ga", "Ga", "N", "N", "N", "N", "N", "N", "N", "N", "Ga", "Ga", "Ga", "Ga", "Ga", "Ga", "Ga", "Ga", "N", "N", "N", "N", "N", "N", "N", "N", "Ga", "Ga", "Ga", "Ga", "Ga", "Ga", "Ga", "Ga", "N", "N", "N", "N", "N", "N", "N", "N", "Ga", "Ga", "Ga", "Ga", "Ga", "Ga", "Ga", "Ga", "N", "N", "N", "N", "N", "N", "N", "N", "Ga", "Ga", "Ga", "Ga", "Ga", "Ga", "Ga", "Ga", "N", "N", "N", "N", "N", "N", "N", "N", "Ga", "Ga", "Ga", "Ga", "Ga", "Ga", "Ga", "Ga", "N", "N", "N", "N", "N", "N", "N", "N", "Ga", "Ga", "Ga", "Ga", "Ga", "Ga", "Ga", "Ga", "N", "N", "N", "N", "N", "N", "N", "N", "Ga", "Ga", "Ga", "Ga", "Ga", "Ga", "Ga", "Ga", "N", "N", "N", "N", "N", "N", "N", "N", "Ga", "Ga", "Ga", "Ga", "Ga", "Ga", "Ga", "Ga", "N", "N", "N", "N", "N", "N", "N", "N", "Ti", "Ga", "Ga", "Ga", "Ga", "Ga", "Ga", "Pt", "Pt", "Pt", "Pt", "Pt", "Pt", "Pt", "Pt", "Pt", "Pt", "Pt", "Pt", "Pt", "Ti", "Pt", "Ti", "Pt", "Ti", "Pt", "Pt", "Pt", "Pt", "Pt", "Pt", "Pt", "Pt", "Pt", "Pt", "Pt", "Pt", "Pt", "Pt", "Pt", "Pt", "Pt", "Pt", "Ti", "Ti", "Ti", "Pt", "Pt", "Pt", "Pt", "Pt", "Pt", "Pt", "Pt", "Pt", "Pt", "Pt", "Pt", "Pt", "Pt", "Pt", "Pt", "Pt", "Pt", "Pt", "Pt", "Pt", "Pt", "Pt", "Pt"], "cartesian_positions_angstrom": [[-4.474, -2.26, -14.956], [-7.406, -2.188, -14.964], [-1.813, 0.512, -14.949], [-2.091, 3.326, -14.956], [-7.117, -5.038, -14.947], [-4.756, 0.639, -14.926], [-4.885, 3.292, -14.918], [-10.162, -2.245, -14.928], [-7.539, 0.542, -14.891], [-3.237, -0.783, -13.088], [-6.012, -0.836, -13.08], [-3.478, 4.728, -13.056], [-8.65, -3.621, -13.056], [-5.858, -3.586, -13.027], [-8.827, -0.852, -13.009], [-8.516, -6.337, -13.022], [-6.235, 1.971, -12.944], [-3.356, 1.955, -12.964], [-4.756, -2.839, -10.793], [-1.612, 2.732, -10.772], [-4.751, 2.672, -10.784], [-7.997, -2.771, -10.758], [-6.384, -5.53, -10.749], [-6.362, -0.035, -10.729], [-3.177, -0.044, -10.699], [-7.994, -8.282, -10.699], [-6.369, -1.903, -10.079], [-3.166, -1.912, -10.067], [-3.192, 3.653, -10.053], [-7.979, -4.629, -10.065], [-9.586, -1.859, -10.042], [-4.766, -4.661, -10.038], [-1.613, 0.9, -10.023], [-4.769, 0.856, -10.02], [-6.369, -1.876, -8.123], [-3.18, -1.881, -8.114], [-7.975, -4.622, -8.114], [-4.776, -4.633, -8.102], [-3.191, 3.657, -8.105], [-9.567, -1.857, -8.1], [-4.778, 0.886, -8.088], [-1.599, 0.903, -8.085], [-4.778, -2.789, -7.458], [-7.97, -2.781, -7.462], [-7.972, -8.306, -7.452], [-4.777, 2.731, -7.449], [-6.381, -5.539, -7.454], [-6.374, -0.037, -7.452], [-9.566, -5.538, -7.451], [-3.183, -0.038, -7.448], [-7.97, -2.774, -5.515], [-6.378, -0.02, -5.51], [-4.782, 2.746, -5.507], [-6.379, -5.534, -5.511], [-4.782, -2.776, -5.514], [-3.188, -0.02, -5.507], [-9.566, -5.532, -5.508], [-0.0, -0.013, -5.508], [-9.565, -1.852, -4.863], [-4.782, -4.616, -4.862], [-3.189, -1.858, -4.859], [-7.972, -4.612, -4.861], [-6.376, -1.857, -4.861], [-4.783, 0.904, -4.861], [-3.19, 3.67, -4.86], [-1.595, 0.909, -4.861], [-9.565, -1.841, -2.917], [-4.783, -4.602, -2.917], [-3.188, -1.841, -2.917], [-7.971, -4.602, -2.917], [-6.377, -1.841, -2.917], [-4.783, 0.92, -2.917], [-3.188, 3.682, -2.917], [-1.594, 0.92, -2.917], [-7.971, -2.761, -2.277], [-6.377, 0.0, -2.277], [-4.783, 2.761, -2.277], [-6.377, -5.522, -2.277], [-4.783, -2.761, -2.277], [-3.188, 0.0, -2.277], [-9.565, -5.522, -2.277], [0.0, 0.0, -2.277], [-7.971, -2.761, -0.32], [-6.377, 0.0, -0.32], [-4.783, 2.761, -0.32], [-6.377, -5.522, -0.32], [-4.783, -2.761, -0.32], [-3.188, 0.0, -0.32], [-9.565, -5.522, -0.32], [0.0, 0.0, -0.32], [-9.565, -1.841, 0.32], [-4.783, -4.602, 0.32], [-3.188, -1.841, 0.32], [-7.971, -4.602, 0.32], [-6.377, -1.841, 0.32], [-4.783, 0.92, 0.32], [-3.188, 3.682, 0.32], [-1.594, 0.92, 0.32], [-9.565, -1.841, 2.277], [-4.783, -4.602, 2.277], [-3.188, -1.841, 2.277], [-7.971, -4.602, 2.277], [-6.377, -1.841, 2.277], [-4.783, 0.92, 2.277], [-3.188, 3.682, 2.277], [-1.594, 0.92, 2.277], [-7.971, -2.761, 2.917], [-6.377, 0.0, 2.917], [-4.783, 2.761, 2.917], [-6.377, -5.522, 2.917], [-4.783, -2.761, 2.917], [-3.188, 0.0, 2.917], [-9.565, -5.522, 2.917], [0.0, 0.0, 2.917], [-7.971, -2.752, 4.872], [-6.381, -0.002, 4.865], [-4.78, 2.756, 4.858], [-6.379, -5.52, 4.874], [-4.79, -2.766, 4.867], [-3.19, -0.005, 4.865], [-9.566, -5.514, 4.861], [0.002, 0.004, 4.864], [-9.568, -1.838, 5.528], [-4.781, -4.604, 5.526], [-3.189, -1.854, 5.492], [-7.974, -4.592, 5.516], [-6.376, -1.836, 5.534], [-4.788, 0.916, 5.503], [-3.191, 3.686, 5.507], [-1.595, 0.928, 5.493], [-3.18, -1.88, 7.429], [-1.593, 0.937, 7.432], [-4.793, 0.912, 7.448], [-7.98, -4.578, 7.464], [-3.19, 3.69, 7.454], [-4.773, -4.603, 7.48], [-9.572, -1.832, 7.484], [-6.37, -1.82, 7.495], [-3.184, -0.031, 8.005], [-6.388, -5.5, 8.102], [-4.768, 2.748, 8.091], [-9.569, -5.511, 8.103], [-0.021, 0.009, 8.106], [-4.778, -2.763, 8.127], [-7.966, -2.74, 8.137], [-6.37, 0.018, 8.174], [-3.176, -0.094, 9.902], [-6.407, -5.473, 10.034], [-4.734, 2.695, 10.048], [-0.117, 0.021, 10.058], [-1.625, 2.755, 10.063], [-4.762, -2.779, 10.081], [-7.955, -2.73, 10.091], [-6.306, 0.05, 10.173], [-9.617, -1.813, 10.602], [-3.133, -1.904, 10.675], [-3.201, 3.712, 10.71], [-1.723, 0.921, 10.703], [-8.014, -4.576, 10.718], [-6.33, -1.816, 10.751], [-4.626, 0.89, 10.737], [-4.813, -4.615, 10.757], [-3.148, 0.97, 12.37], [-9.777, -1.788, 12.454], [-2.949, -1.934, 12.632], [-5.995, -1.673, 12.676], [-3.228, 3.823, 12.674], [-8.193, -4.571, 12.672], [-5.115, -4.634, 12.698], [-1.697, 2.271, 14.114], [-4.365, -0.411, 14.124], [-1.568, -0.383, 14.144], [-4.568, 2.3, 14.158], [-6.814, -5.895, 14.296], [-6.953, -3.197, 14.331], [-9.749, -3.245, 14.299], [-4.188, -3.145, 14.365], [-7.164, -0.419, 14.42], [-3.119, 0.985, 16.205], [-8.093, -7.424, 16.22], [-2.714, -1.861, 16.267], [-8.411, -4.558, 16.288], [-3.191, 3.668, 16.315], [-5.703, -1.756, 16.325], [-5.844, 0.957, 16.341], [-5.436, -4.63, 16.347], [-8.483, -1.83, 16.372], [-7.157, -0.44, 18.193], [-9.852, -3.221, 18.156], [-4.494, 2.32, 18.163], [-6.822, -5.99, 18.222], [-1.477, -0.442, 18.207], [-4.117, -3.193, 18.239], [-7.03, -3.202, 18.254], [-1.72, 2.302, 18.202], [-4.332, -0.428, 18.235], [-5.459, -4.598, 20.206], [-8.133, -7.355, 20.213], [-2.794, -1.825, 20.221], [-8.356, -4.586, 20.22], [-3.02, 0.94, 20.224], [-5.682, -1.811, 20.225], [-8.508, -1.833, 20.259], [-3.183, 3.696, 20.264], [-5.826, 0.947, 20.267], [-9.826, -3.209, 22.15], [-4.514, 2.323, 22.154], [-7.171, -0.444, 22.146], [-7.046, -3.164, 22.149], [-1.732, 2.358, 22.158], [-4.386, -0.403, 22.155], [-6.761, -6.009, 22.146], [-1.441, -0.486, 22.16], [-4.105, -3.244, 22.149], [-8.499, -1.819, 24.038], [-3.187, 3.699, 24.048], [-5.845, 0.94, 24.038], [-8.116, -7.356, 24.092], [-2.809, -1.831, 24.094], [-5.465, -4.596, 24.082], [-8.349, -4.573, 24.085], [-3.038, 0.949, 24.087], [-5.691, -1.81, 24.088], [-6.786, -5.984, 26.074], [-1.473, -0.451, 26.083], [-4.139, -3.221, 26.069], [-1.722, 2.336, 26.07], [-4.363, -0.415, 26.083], [-7.03, -3.188, 26.068], [-9.833, -3.204, 26.136], [-4.529, 2.327, 26.134], [-7.17, -0.433, 26.128]]}}], "notes_on_the_results": {"notes": ["the search could add or remove atoms at the chemical potentials given, as if from a reservoir, and the interface energy includes what that gained; had the two crystals been their only source, with pure elements left over, the same cells would give 1.38 J/m², or less if those elements reacted in turn"]}, "run_times": ["structure search with the learned potential PET-MAD, 2 runs (157 to 232 atoms): 947 to 1,727 s each on 16 vCPUs (AMD EPYC).", "r²SCAN relaxation in our DFT code (232 atoms): 893 s on 16 vCPUs (AMD EPYC).", "r²SCAN single point in our DFT code (232 atoms): 388 s on 60 vCPUs (AMD EPYC)."]}